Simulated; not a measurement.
{"formula": "Ac2ZnCoO6", "space_group": "R-3", "property": "relaxed structure and formation energy", "method": {"name": "r²SCAN+U (U = 2.3 eV on Co)", "program": "dft", "known_error": "On oxides and halides with a U in our tests, it missed measured formation enthalpies by 0.03 eV per atom and volumes by 1% on average."}, "notes": ["A learned potential took the relaxation's first steps, and DFT finished it. No distortion of lower symmetry was looked for, except any that an order of spins or orbitals brings, so the crystal may be unstable against one.", "The values with spin–orbit coupling rest on a further run, with no atom moved and the spins started along c. All the others leave it out.", "The hull is built from a list of measured and predicted phases of these elements, in the same method. Most of those were relaxed by a learned potential and then loosely by DFT, which in a few left the potential's cell as it was.", "The energies of the metals with a U, and of O₂, F₂ and Cl₂, each have a shift that is fitted to measured formation enthalpies.", "The formation energy is relative to hcp Zn, Co's fitted energy, fcc Ac and O₂'s fitted energy.", "Our list of phases has no other structure of this formula, so none was compared.", "Actinium has no stable isotope, so this crystal is radioactive.", "Its gap is called direct or indirect in the zone of the magnetic cell, which is twice as large as the crystal's primitive cell and folds its bands.", "In our tests on oxides, the gap in r²SCAN with a U missed measured ones by 0.5 eV on average, and was about as often too wide as too narrow.", "r²SCAN+U can choose the wrong magnetic order, or give one to a crystal that really has none."], "caution": "Some of these results are doubtful; see the notes after them.", "values": {"formation_energy_eV_per_atom": -2.598, "energy_above_hull_meV_per_atom": 0, "band_gap_eV": 1.13, "gap_is_direct": false, "least_direct_gap_eV": 1.41, "density_g_per_cm3": 9.25, "volume_Å3_per_atom": 12.1, "magnetic_order": "antiferromagnetic", "kind_of_order_is_decided_in_this_method": true, "net_moment_μB_per_formula_unit": 0.0, "formation_energy_with_spin_orbit_eV_per_atom": -2.593, "band_gap_with_spin_orbit_eV": 1.1, "dimensions_of_bonding": 3, "is_polar": false, "nearest_neighbours_Å": {"Co–O": 1.89, "Zn–O": 2.04, "Ac–O": 2.66}, "neighbours": {"Zn": "6 O at 2.04 Å [ZnO₆ octahedron]", "Co": "6 O at 1.89 Å [CoO₆ octahedron]", "Ac": "12 O at 2.66 to 2.90 Å [AcO₁₂ cuboctahedron]", "O": "1 Co at 1.89 Å, 1 Zn at 2.04 Å (Co–O–Zn 173°) and 4 Ac at 2.66 to 2.90 Å"}, "shortest_distances_of_other_pairs_Å": {"Co–Ac": 3.39, "Zn–Ac": 3.39, "Ac–Ac": 3.93, "Zn–Co": 3.93}, "lowest_mixture_of_other_formulas": [{"formula": "AcCoO3", "space_group": "C2/c", "share_of_atoms": 0.5, "formation_energy_eV_per_atom": -2.548, "structure_is_by_analogy": true}, {"formula": "Ac2O2(O2)", "space_group": "C2/m", "share_of_atoms": 0.3, "formation_energy_eV_per_atom": -3.186, "structure_is_by_analogy": true}, {"formula": "ZnO", "space_group": "P6_3mc", "share_of_atoms": 0.2, "formation_energy_eV_per_atom": -1.71, "structure_is_from": "the Materials Project"}], "energy_above_that_mixture_meV_per_atom": -26}, "structure": {"cell": {"a": 5.56, "c": 13.559}, "sites": [["Zn", "3a", 0, 0, 0], ["Co", "3b", 0, 0, 0.5], ["Ac", "6c", 0, 0, 0.25], ["O", "18f", 0.0133, 0.4857, 0.247]], "relaxed_in": "r²SCAN+U (U = 2.3 eV on Co)", "before_relaxation": {"source": "a guess, made by putting other elements into another crystal's structure, and relaxing or resizing it with learned potentials", "space_group": "R-3", "cell": {"a": 5.577, "c": 13.442}, "sites": [["Zn", "3a", 0, 0, 0], ["Co", "3b", 0, 0, 0.5], ["Ac", "6c", 0, 0, 0.2503], ["O", "18f", 0.0142, 0.4778, 0.247]]}}, "notes_on_the_results": {"notes": ["Through its 6 O, Zn shares faces with 8 Ac, and corners with 6 Co. Through its 6 O, Co shares faces with 8 Ac, and corners with 6 Zn. Through its 12 O, Ac shares faces with 4 Zn, 4 Co and 6 Ac, and corners with 12 Ac.", "The relaxed crystal is itself among the listed phases, one built by analogy with a form of La₂ZnCoO₆.", "Occupations of the d shells' natural orbitals, out of 1 for each spin, with U = 2.3 eV on Co: Co, majority 1.00 × 3, 0.57 × 2 and minority 0.99 × 2, 0.40 × 2, 0.17.", "The electrons with a U may settle in several states, and this is the lowest that a search found in this cell."]}, "run_times": {"relaxation_and_ground_state": ["The learned potential PET-OMat, first guess at the structure, which DFT may not use (10 atoms): 9 s on 4 vCPUs (Intel Xeon).", "r²SCAN+U single point, 19 runs: from 6 s (10 atoms, 4×4×4 k-mesh, light settings) to 95 s (10 atoms, 4×4×4 k-mesh, spin-polarised) on 4 vCPUs (AMD EPYC), summing to 14 min.", "r²SCAN+U single point, 4 runs (20 atoms, spin-polarised, light settings): from 21 s (32 k-points) to 36 s (64 k-points) on 16 vCPUs (AMD EPYC), summing to 1.9 min.", "r²SCAN+U search for the lowest filling of the orbitals, 3 runs (spin-polarised, light settings): from 27 s (20 atoms, 12 k-points) to 6.8 min (10 atoms, 3×3×3 k-mesh) on 4 vCPUs (AMD EPYC), summing to 9.0 min.", "r²SCAN+U relaxation (10 atoms, 4×4×4 k-mesh, spin-polarised, 8 steps): 96 s on 4 vCPUs (AMD EPYC).", "r²SCAN+U relaxation, 6 runs (spin-polarised): from 36 s (10 atoms, 324 k-points, 2 steps) to 7.6 min (10 atoms, 9×9×9 k-mesh, 6 steps) on 16 vCPUs (AMD EPYC), summing to 16 min.", "r²SCAN+U relaxation, with its SCF unconverged (10 atoms, 7×7×7 k-mesh, spin-polarised, 7 steps): 10 min on 16 vCPUs (AMD EPYC).", "r²SCAN+U relaxation, unconverged (10 atoms, 7×7×7 k-mesh, spin-polarised, 30 steps): 78 min on 16 vCPUs (AMD EPYC).", "r²SCAN+U single point with band energies, 4 runs (20 atoms, spin-polarised): from 19 s (24 k-points, bands at 12 k-points) to 96 s (162 k-points, bands at 151 k-points) on 16 vCPUs (AMD EPYC), summing to 3.8 min.", "r²SCAN+U+SOC single point with band energies (20 atoms, 24 k-points, bands at 12 k-points): 2.3 min on 16 vCPUs (AMD EPYC).", "Together these used 32 vCPU-hours."]}}